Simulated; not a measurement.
{"formula": "CsSrSmBr6", "space_group": "P-31c", "property": "refractive index and optical absorption", "method": {"name": "r²SCAN+rVV10 by independent particles, moved to HSE06's gap, without excitons, local fields, phonons or spin–orbit coupling", "program": "our DFT code", "known_error": "We have no test with 4f electrons held in the core, and in our tests on 54 other crystals with direct gaps over 1.2 eV, it missed the refractive index measured below the gap by 3% on average."}, "notes": ["The 4f electrons of Sm are held in the core, so every transition from or to them is missing, and the real crystal can absorb light below these onsets.", "The onsets rest on HSE06's gap, which is too narrow in such halides, and leave out excitons, which lower a real edge and so take back part of that error. In our tests on five, that gap lay from 1.5 eV under the measured edge of absorption to 0.3 above it.", "Coordinates of k are in the reciprocal axes of the conventional cell.", "The remaining notes are on the crystal's structure and ground state.", "Sm is calculated as trivalent, with its 4f electrons held in the core, so their moment and levels are left out. Its PAW file is pslibrary's, regenerated with an added f projector that was set by agreement with VASP.", "Sm's empty 4f level may really lie below the conduction band, and narrow the gap.", "The gap in r²SCAN+rVV10 is usually too narrow, unless a real 4f level lies inside it."], "structure": {"cell": {"a": 7.762, "c": 14.48}, "sites": [["Cs", "2b", 0, 0, 0], ["Sr", "2c", "1/3", "2/3", 0.25], ["Sm", "2d", "2/3", "1/3", 0.25], ["Br", "12i", 0.017, 0.3942, 0.6332]], "relaxed_in": "r²SCAN+rVV10", "starting_structure": "a calculated one from the Alexandria database"}, "values": {"refractive_index_at_long_wavelengths": 1.7, "electronic_permittivity": 2.88, "refractive_index_at_589_nm": 1.73, "birefringence_at_long_wavelengths": 0.004, "birefringence_at_589_nm": 0.004, "abbe_number": 32, "onset_of_direct_absorption_at_1_per_μm_eV": 5.81, "onset_above_band_gap_eV": 0.02, "onset_of_direct_absorption_at_10_per_μm_eV": 5.85, "direct_absorption_at_589_nm_per_μm": 0, "efficiency_of_an_ideal_solar_cell_0.5_μm_thick_by_direct_absorption_percent": 0.0}, "ground_state": {"method": "r²SCAN+rVV10", "program": "our DFT code", "energy_above_hull_meV_per_atom": 63, "magnetic_order_without_4f_moments": "none"}, "notes_on_the_results": {"notes": ["Every transition is moved up by 0.75 eV, which makes the least direct gap 5.81 eV, as in HSE06. That is also its band gap, to within 0.02 eV.", "The transition across r²SCAN+rVV10's least direct gap, at a point near k = (0.2, 0.2, 0), is weak: its Kane energy 2|p|²/m is 0.25 eV, as a mean over polarisations (0.04 across c and 0.68 along c). The first transition at that point whose mean Kane energy is 1 eV or more lies 0.24 eV higher. But absorption is strong just above that gap, so the transition across the least direct gap doesn't describe the edge.", "Up to 13 eV, the mean ε₂, smoothed by 0.1 eV, has peaks of 4.3 at 6.2 eV, 4.3 at 8.0 eV and 2.3 at 11.5 eV."]}, "run_times": {"this_property": ["Our DFT code, HSE06 single point with band energies (18 atoms, 12 k-points, bands at 5 k-points): 5.5 min on 16 vCPUs (Intel Xeon).", "Our DFT code, r²SCAN+rVV10 single point with independent-particle optics (18 atoms, 32 k-points, 217 bands, k·p interpolation between the k-points): 3.1 min on 4 vCPUs (Intel Xeon).", "Our DFT code, r²SCAN+rVV10 single point with independent-particle optics (18 atoms, 32 k-points, 1 k-point for the optics, 85 empty bands): 77 s on 4 vCPUs (Intel Xeon).", "Together these used 1.8 vCPU-hours."]}}